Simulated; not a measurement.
{"formula": "TiOs", "space_group": "Pm-3m", "property": "Mössbauer parameters", "of": {"nucleus": "189Os"}, "method": {"name": "r²SCAN", "program": "dft", "known_error": "In our tests its isomer shifts missed 5 measured ones by 0.18 mm/s on average, of a range of 5.3."}, "notes": ["The parameters are for atoms at rest. They are calculated with harder PAW data than usual. Velocities are for the γ ray of 36.2 keV.", "The isomer shift is against a source of ¹⁸⁹Ir, from the density at the nucleus by a straight line that is fitted to the measured shifts of 5 sites. So few sites, none of them in an alloy, make the known error itself unsure, and three of them are complex ions, which we calculated in salts of our own choice.", "The values leave out spin–orbit coupling."], "structure": {"cell": {"a": 3.081}, "sites": [["Ti", "1a", 0, 0, 0], ["Os", "1b", 0.5, 0.5, 0.5]], "relaxed_in": "r²SCAN", "starting_structure": "a measured one from the Crystallography Open Database"}, "values": {"sites": {"Os": {"isomer_shift_mm_per_s": -1.02, "quadrupole_coupling_mm_per_s": 0}}}, "ground_state": {"method": "r²SCAN", "program": "dft", "energy_above_hull_meV_per_atom": 0, "magnetic_order": "none"}, "notes_on_the_results": {"notes": ["By Löwdin's projections, Os's d orbitals hold 7.09 electrons. These counts move charge from anions to cations, so they compare only between sites with like neighbours, and to about 0.03 electron."]}, "run_times": {"this_property": ["r²SCAN single point with electric field gradients, 2 runs (2 atoms, 800 eV cutoff): 8 s (13,500 k-points) and 18 s (37,044 k-points) on 4 vCPUs (AMD EPYC).", "r²SCAN single point (2 atoms, 6,750 k-points): 4 s on 4 vCPUs (AMD EPYC).", "Together these used 2.0 vCPU-minutes."]}}